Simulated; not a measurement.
{"material": "amorphous HfO₂", "defect": "Ce in place of Hf", "method": "These results are calculated by density functional theory, in the hybrid HSE06 unless a key names another functional. The film is modelled by 6 periodic cells, with no surface, which were chosen from 12 for a low energy and a wide gap. First the learned potential PET-MAD-S 1.6 quenched them from the melt at about 70 K/ps, with springs to keep hot anions from pairing. r²SCAN then aged each by keeping whichever of over 100 local disturbances lowered it, and r²SCAN+rVV10 relaxed it to zero stress. Plain r²SCAN then relaxed its atoms once more. Each site is a random Hf atom of a cell. The film only relaxes about the defect, and isn't melted or annealed with it, so an impurity that was there during growth may be bonded otherwise. Our plane-wave PAW DFT code relaxed each charge at fixed volume and spin, first in r²SCAN (500 eV) from distorted starts and from the neighbouring charges' structures, and then in HSE06 (450 eV) from the best of those, at Γ. Spin–orbit coupling and zero-point motion are left out. Charged cells have Kumagai and Oba's correction, and vertical levels that of Gake et al., both in our own code, with the film's dielectric constants from perturbation theory in r²SCAN, at Γ in one to three of its cells.", "known_error": "In our tests, mostly on vacancies, H and main-group guests in oxides and nitrides, a site's thermodynamic level in HSE06 moved by 0.05 eV in VASP at the same structures (root mean square), by 0.2 in a cell four times as large, and by 0.2 with 60% more starts, which moved a mean of six sites by 0.1. Most hardly moved, and a few by 1 eV or more. Those starts moved HSE06's vertical levels by 0.4 eV, and formation energies in both HSE06 and r²SCAN by 0.2, apart from two sites in Si₃N₄. Where we compared them, HSE06's gaps of such cells lay from about 1.5 eV under measured ones (SiO₂ and AlN) to about 1 over (Nb₂O₅), so whether a level near an edge is in a real film's gap isn't settled.", "check_against_measurements": "In HSE06, eleven vertical levels in amorphous oxides were 0.9 eV from measured absorption, photoemission and detrapping energies (root mean square), which misses our bar of 0.6, though an absorption also has the attraction that these leave out. The error in a change was 1.2 eV, against 2.1 for predicting none. HSE06's thermodynamic levels in two silicate glasses failed against redox potentials in melts: under 80% of pairs were in order, and changes were worse than predicting none. A melt compensates each charge and these cells don't, and the errors follow the defect's charge, by about 1 eV for each unit.", "definitions": "A level is the Fermi level at which two relaxed charges are equal in energy, whatever barrier lies between them. A vertical level keeps the atoms of its first charge, and has no attraction between electron and hole. Each method's edges are its own highest filled and lowest empty levels of the same cell with nothing added. They can be tail states, and they and the film's own traps can lie on the miscoordinated atoms that a fast quench leaves. U is the level at which a charge gains an electron less that at which it loses one. It is given only at sites where every carrier is on or beside the defect, and the spin on the Ce changes in both steps with no bond between anions made or broken, so its mean needn't be the difference of the mean levels. A carrier counts as spread if under about half of it lies in a sphere of 15 atoms' volume. So small a cell can't hold a shallow, hydrogen-like state. A state with no unpaired electron is spin-restricted. Each method has its own state of each charge, which is the lowest that it found, except that one with a spread carrier has to be 0.7 eV lower to count, and one with a carrier trapped elsewhere 0.5 eV. Charges that weren't tried can be lower, as the film itself can trap further carriers. A bond is any contact within 0.45 Å of the covalent radii's sum that no third atom bridges at over 80°. Formation energies have the Fermi level at the method's own valence edge, and exchange atoms with fcc Ce and hcp Hf. They leave out what the glass itself gained, where undoing the defect shows a gain. If the Ce held all the change, its formal valence would be the charge plus 4. An atom's spin or share is that in its Voronoi cell.", "charges_tried": ["+1", "0", "−1"], "site": "6 of 6", "place_angstrom": [7.99, 10.23, 10.1], "bonds_of_the_Hf_that_was_there_in_r2scan": "O at 2.02, O at 2.08, O at 2.08, O at 2.12, O at 2.19, O at 2.23, O at 2.36 Å", "the_host_cells_atoms_by_number_of_bonds_in_r2scan": {"Hf": {"5": 1, "6": 12, "7": 19, "8": 4}, "O": {"2": 3, "3": 42, "4": 25, "5": 2}}, "structure_before_relaxing_made_from_the_r2scan_host": {"lattice_angstrom": [[11.318, 0.218, -0.187], [0.216, 10.967, -0.018], [-0.187, -0.018, 10.689]], "positions_angstrom": {"Hf1": [10.1, 7.27, 6.88], "Hf2": [10.08, 7.34, -0.16], "Hf3": [4.22, 4.71, 1.27], "Hf4": [3.18, 8.56, 7.41], "Hf5": [4.3, 5.72, 5.97], "Hf6": [0.74, 1.91, 9.26], "Hf7": [3.31, 7.65, 10.53], "Hf8": [9.92, 6.94, 3.65], "Hf9": [4.31, 1.42, 3.61], "Hf10": [8.03, 4.73, 6.18], "Hf11": [1.18, 5.61, 9.34], "Hf12": [7.8, 1.91, 4.42], "Hf13": [5.63, 3.45, 8.88], "Hf14": [8.94, 9.8, 5.06], "Hf15": [10.22, 3.78, 3.94], "Hf16": [-0.33, 9.79, 8.67], "Hf17": [8.78, 4.35, 9.51], "Hf18": [6.71, 10.39, 2.45], "Hf19": [6.57, 7.14, 8.35], "Hf20": [2.04, 3.28, 3.38], "Hf21": [1.45, 6.5, 2.17], "Hf22": [1.15, 5.49, 5.66], "Hf23": [7.9, 4.55, 2.11], "Hf24": [3.75, 8.6, 3.21], "Hf25": [6.62, 7.55, 4.53], "Hf26": [10.22, 2.08, 1.03], "Hf27": [1.9, 0.21, 1.03], "Hf28": [3.78, 1.9, 6.77], "Hf29": [4.54, -0.04, 9.56], "Hf30": [0.54, 1.5, 5.99], "Hf31": [6.94, 7.34, 1.05], "Hf32": [6.18, 10.42, 6.59], "Hf33": [1.08, 9.06, 5.13], "Hf34": [10.05, 9.96, 1.89], "Hf35": [8.76, 1.84, 7.6], "O36": [9.69, 5.17, 2.56], "O37": [3.11, 9.21, 5.15], "O38": [9.78, 5.43, 5.28], "O39": [1.72, 8.12, 3.36], "O40": [7.88, 0.41, 6.14], "O41": [3.01, 9.28, 1.21], "O42": [3.91, 9.16, 9.28], "O43": [-0.02, 0.03, 1.91], "O44": [1.46, 3.71, 9.03], "O45": [4.67, 6.93, 7.61], "O46": [5.22, 1.12, 5.49], "O47": [6.82, 5.11, 8.75], "O48": [8.09, 9.11, 1.48], "O49": [5.84, 8.35, 2.53], "O50": [0.67, 3.43, 5.29], "O51": [7.43, 2.56, 8.99], "O52": [6.85, 9.63, 4.55], "O53": [2.89, 4.73, 4.82], "O54": [10.83, 1.2, 7.48], "O55": [6.56, 8.44, 6.69], "O56": [8.64, 3.49, 0.59], "O57": [6.64, 10.46, 8.54], "O58": [4.18, 3.32, 2.84], "O59": [8.41, 6.46, 7.53], "O60": [6.31, 1.42, 3.07], "O61": [10.65, 7.96, 8.67], "O62": [4.65, 7.15, 4.48], "O63": [10.56, 7.67, 1.81], "O64": [8.84, 0.55, 0.82], "O65": [4.28, 10.51, 7.26], "O66": [7.81, 4.04, 4.18], "O67": [8.43, 6.07, 0.42], "O68": [6.09, 5.48, 1.71], "O69": [6.28, 10.68, 0.41], "O70": [13.85, 1.58, 2.38], "O71": [8.97, 2.56, 2.78], "O72": [8.68, 7.77, 5.19], "O73": [9.27, 3.87, 7.57], "O74": [4.69, 10.48, 3.01], "O75": [0.48, 5.53, 3.71], "O76": [0.31, 5.68, 7.47], "O77": [3.1, 5.57, 10.33], "O78": [8.67, 10.98, 3.39], "O79": [-0.68, 5.29, -0.74], "O80": [1.95, 1.55, 7.47], "O81": [4.43, 3.86, 7.11], "O82": [10.03, 2.55, 9.59], "O83": [2.17, 4.61, 1.87], "O84": [4.95, 3.51, 10.67], "O85": [4.87, 1.65, 8.45], "O86": [10.4, 9.15, 3.78], "O87": [9.76, 2.22, 5.3], "O88": [2.78, 1.97, 4.98], "O89": [3.51, 6.84, 1.9], "O90": [2.57, 6.8, 6.28], "O91": [0.65, 10.94, 4.84], "O92": [10.21, 9.42, -0.15], "O93": [1.0, 6.91, 0.3], "O94": [5.38, 7.29, 10.3], "O95": [8.98, 0.03, 8.69], "O96": [7.32, 2.83, 6.29], "O97": [11.37, 7.46, 5.24], "O98": [12.01, 2.19, 11.05], "O99": [2.2, 7.41, 8.86], "O100": [10.13, 9.39, 6.61], "O101": [0.15, 2.76, 2.81], "O102": [7.8, 8.15, 9.74], "O103": [3.03, 0.9, 10.38], "O104": [7.86, 6.76, 3.06], "O105": [1.33, 9.34, 7.2], "O106": [0.72, -0.22, 9.83], "O107": [6.39, 5.84, 5.77], "Ce108": [7.99, 10.23, 10.1]}}, "gap_in_hse06_ev": 5.61, "gap_in_r2scan_ev": 4.49, "levels": [{"charges": "+1/0", "above_valence_edge_in_hse06_ev": 1.17, "below_conduction_edge_in_hse06_ev": 4.44, "above_valence_edge_in_r2scan_ev": 0.52, "notes_on_hse06": ["Here a carrier lies mainly on the film's atoms beyond the defect's first neighbours at charge +1, in a trap that the film has anyway or that the defect made."]}, {"charges": "0/−1", "above_valence_edge_in_hse06_ev": 3.21, "below_conduction_edge_in_hse06_ev": 2.4, "above_valence_edge_in_r2scan_ev": 2.83}], "vertical_levels": [{"from_charge": "0", "to_charge": "−1", "above_valence_edge_in_hse06_ev": 4.35, "below_conduction_edge_in_hse06_ev": 1.26}, {"from_charge": "−1", "to_charge": "0", "above_valence_edge_in_hse06_ev": 2.12, "below_conduction_edge_in_hse06_ev": 3.49}], "states_in_hse06": [{"charge": "+1", "unpaired_electrons": 1, "carriers": "some trapped elsewhere in the film", "lowest_of_the_charges_tried_at_fermi_levels": "below 1.17 eV", "formation_energy_in_r2scan_ev": 0.46, "correction_included_in_hse06_ev": 0.07, "bonds_of_the_added_Ce": "O at 2.12, O at 2.14, O at 2.16, O at 2.34, O at 2.35, O at 2.40, O at 2.52 Å", "atoms_with_most_spin": [{"atom": "O98", "spin": 0.6, "from_the_added_atom_angstrom": 5.3, "bonds": "Hf at 2.09, Hf at 2.12, Hf at 2.39 Å"}, {"atom": "O82", "spin": 0.35, "from_the_added_atom_angstrom": 4.1, "bonds": "Hf at 2.14, Hf at 2.25, Hf at 2.26, Hf at 2.82 Å"}], "other_minima": [{"uncorrected_energy_over_this_in_hse06_ev": 0.31, "unpaired_electrons": 1}], "unpaired_electrons_tried_in_either_method": [1], "starts": {"HSE06": 3, "r²SCAN": 10}, "largest_force_ev_per_angstrom": 0.025, "relaxed_positions_of_atoms_that_moved_over_0.15_angstrom": {"Hf6": [1.02, 1.86, 9.17], "Hf13": [5.77, 3.34, 8.93], "Hf22": [1.18, 5.39, 5.79], "Hf28": [3.71, 2.46, 6.57], "Hf29": [4.38, 0.04, 9.39], "Hf32": [6.07, 10.48, 6.51], "Hf35": [8.83, 1.81, 7.44], "O42": [3.69, 9.24, 9.36], "O44": [1.58, 3.72, 8.88], "O46": [5.03, 1.29, 5.51], "O51": [7.57, 2.41, 8.98], "O53": [2.99, 4.34, 5.41], "O54": [10.96, 1.26, 7.48], "O55": [6.68, 8.54, 6.76], "O57": [6.51, 10.71, 8.45], "O58": [4.12, 3.4, 2.96], "O65": [4.28, 10.29, 7.28], "O69": [6.05, 10.75, 0.4], "O70": [13.85, 1.69, 2.15], "O75": [0.78, 5.32, 3.77], "O80": [2.08, 1.59, 7.34], "O81": [4.73, 4.12, 7.28], "O82": [10.28, 2.58, 9.74], "O85": [4.66, 1.77, 8.26], "O88": [2.61, 1.85, 4.84], "O95": [9.06, 0.02, 8.51], "O98": [11.96, 2.44, 11.01], "O103": [2.79, 1.0, 10.16], "Ce108": [7.93, 10.4, 10.03]}}, {"charge": "0", "unpaired_electrons": 0, "lowest_of_the_charges_tried_at_fermi_levels": "above 1.17 eV and below 3.21 eV", "formation_energy_in_r2scan_ev": 0.98, "bonds_of_the_added_Ce": "O at 2.11, O at 2.14, O at 2.15, O at 2.35, O at 2.35, O at 2.40, O at 2.52 Å", "unpaired_electrons_tried_in_either_method": [0], "starts": {"HSE06": 2, "r²SCAN": 9}, "largest_force_ev_per_angstrom": 0.048, "relaxed_positions_of_atoms_that_moved_over_0.15_angstrom": {"Hf6": [0.88, 1.88, 9.24], "Hf22": [1.17, 5.4, 5.78], "Hf28": [3.69, 2.44, 6.62], "Hf29": [4.38, 0.03, 9.42], "O42": [3.72, 9.22, 9.35], "O46": [5.05, 1.29, 5.55], "O51": [7.48, 2.41, 8.96], "O53": [2.98, 4.35, 5.39], "O55": [6.67, 8.53, 6.75], "O57": [6.51, 10.69, 8.46], "O58": [4.14, 3.41, 2.99], "O65": [4.28, 10.3, 7.27], "O69": [6.06, 10.76, 0.42], "O70": [13.9, 1.67, 2.25], "O75": [0.75, 5.34, 3.77], "O80": [2.04, 1.64, 7.4], "O81": [4.69, 4.12, 7.3], "O85": [4.66, 1.77, 8.29], "O88": [2.62, 1.84, 4.89], "O95": [9.05, 0.0, 8.52], "O103": [2.83, 0.98, 10.19], "Ce108": [7.93, 10.4, 10.04]}}, {"charge": "−1", "unpaired_electrons": 1, "carriers": "on or beside the defect", "lowest_of_the_charges_tried_at_fermi_levels": "above 3.21 eV", "formation_energy_in_r2scan_ev": 3.81, "correction_included_in_hse06_ev": 0.1, "bonds_of_the_added_Ce": "O at 2.21, O at 2.23, O at 2.27, O at 2.43, O at 2.45, O at 2.50, O at 2.57 Å", "atoms_with_most_spin": [{"atom": "Ce108", "spin": 0.98}], "other_minima": [{"uncorrected_energy_over_this_in_hse06_ev": 0.1, "unpaired_electrons": 1}], "unpaired_electrons_tried_in_either_method": [1], "starts": {"HSE06": 2, "r²SCAN": 9}, "largest_force_ev_per_angstrom": 0.034, "relaxed_positions_of_atoms_that_moved_over_0.15_angstrom": {"Hf5": [4.36, 5.8, 6.08], "Hf6": [0.9, 1.89, 9.24], "Hf13": [5.73, 3.38, 8.97], "Hf22": [1.18, 5.39, 5.79], "Hf28": [3.69, 2.48, 6.61], "Hf29": [4.37, 0.05, 9.41], "Hf32": [6.06, 10.5, 6.52], "O42": [3.7, 9.24, 9.34], "O46": [5.03, 1.32, 5.56], "O53": [2.99, 4.35, 5.42], "O54": [10.97, 1.26, 7.46], "O55": [6.68, 8.56, 6.8], "O57": [6.44, 10.83, 8.4], "O58": [4.14, 3.44, 3.0], "O63": [10.67, 7.46, 1.85], "O64": [8.96, 0.67, 0.94], "O65": [4.24, 10.31, 7.24], "O67": [8.5, 6.1, 0.56], "O69": [5.94, 10.76, 0.46], "O70": [13.93, 1.69, 2.23], "O74": [4.62, 10.47, 3.15], "O75": [0.81, 5.3, 3.78], "O80": [2.05, 1.65, 7.38], "O81": [4.72, 4.15, 7.3], "O85": [4.59, 1.84, 8.31], "O88": [2.61, 1.86, 4.88], "O92": [10.27, 9.39, -0.01], "O95": [9.1, 0.01, 8.43], "O100": [10.23, 9.36, 6.47], "O102": [7.81, 7.98, 9.77], "O103": [2.81, 1.01, 10.16], "Ce108": [7.9, 10.4, 10.03]}}]}